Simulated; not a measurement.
{"formula": "CuGaGeS4", "space_group": "I-4", "property": "Seebeck coefficient against doping and temperature", "of": {"carriers": "electrons"}, "method": {"name": "Boltzmann equation at a constant relaxation time, on HSE06's bands with spin–orbit coupling, as our own script fitted them to its levels and r²SCAN's", "program": "The DFT code and BoltzTraP2 26.3.1", "known_error": "In our only tests with gaps over 1 eV in r²SCAN, on three oxides and TiCoSb, whose gaps reach 2.2 eV, it fell short of all 14 measured coefficients, typically by a third."}, "notes": ["BoltzTraP2 interpolated the bands from 411 k-points that symmetry leaves distinct, and misses further points near the edges by about 1 meV.", "Each mass is that of one parabolic band with as many electrons and the same conductivity or Seebeck coefficient.", "The values without an axis are for grains of all orientations side by side.", "While one sign of carrier conducts, the coefficient depends on how the relaxation time changes with energy, and not on its length. The second set of values has scattering in proportion to the density of states, which in doped crystals missed measurements by more, nearly always falling short, and sometimes had the wrong sign.", "Doping only moves the Fermi level in the static crystal's bands, which is crude at 10²¹ per cm³. Phonon drag and polarons are left out, and whether the crystal can be so doped or so heated isn't calculated.", "The remaining notes are on the crystal's structure and ground state.", "r²SCAN puts Cu's and Ag's filled d levels too high, so such a compound's gap is typically 0.6 to 1.1 eV too narrow, and can close."], "structure": {"cell": {"a": 5.246, "c": 10.254}, "sites": [["Cu", "2a", 0, 0, 0], ["Ga", "2c", 0, 0.5, 0.25], ["Ge", "2b", 0, 0, 0.5], ["S", "8g", 0.2367, 0.2533, 0.6278]], "relaxed_in": "r²SCAN", "starting_structure": "a calculated one, made by putting other elements into a structure from the Materials Project or the Crystallography Open Database and relaxing it with the learned potential PET-OMat"}, "values": {"net_doping_per_cm3": [1e+18, 1e+19, 1e+20, 1e+21], "seebeck_coefficient_microvolt_per_K": {"300 K": [-420, -243, -107, -42], "600 K": [-560, -365, -191, -84], "900 K": [-643, -446, -259, -118]}, "seebeck_coefficient_with_scattering_by_density_of_states_microvolt_per_K": {"300 K": [-290, -118, -46, 23], "600 K": [-432, -241, -91, 16], "900 K": [-520, -324, -144, -10]}, "seebeck_coefficient_by_axis_microvolt_per_K": {"a": {"300 K": [-421, -245, -109, -46], "600 K": [-564, -369, -196, -91], "900 K": [-650, -453, -267, -127]}, "c": {"300 K": [-416, -238, -102, -28], "600 K": [-548, -354, -178, -58], "900 K": [-622, -425, -236, -86]}}, "conductivity_over_relaxation_time_1e18_per_ohm_m_s": {"300 K": [0.079, 0.75, 6.2, 35], "600 K": [0.06, 0.59, 5.3, 31], "900 K": [0.044, 0.44, 4.1, 27]}, "conductivity_over_relaxation_time_by_axis_1e18_per_ohm_m_s": {"a": {"300 K": [0.085, 0.81, 6.8, 40], "600 K": [0.065, 0.64, 5.8, 37], "900 K": [0.05, 0.49, 4.6, 32]}, "c": {"300 K": [0.069, 0.65, 5.1, 24], "600 K": [0.049, 0.48, 4.2, 21], "900 K": [0.033, 0.33, 3.0, 17]}}, "fermi_level_above_the_conduction_band_bottom_eV": {"300 K": [-0.05, 0.02, 0.12, 0.32], "600 K": [-0.18, -0.06, 0.08, 0.29], "900 K": [-0.36, -0.18, 0.01, 0.25]}, "conductivity_mass_in_electron_masses": {"300 K": [0.35, 0.37, 0.45, 0.81], "600 K": [0.47, 0.48, 0.54, 0.9], "900 K": [0.64, 0.64, 0.69, 1.0]}, "seebeck_mass_in_electron_masses": {"300 K": [0.56, 0.64, 0.84, 1.4], "600 K": [0.83, 0.85, 0.96, 1.5], "900 K": [1.1, 1.1, 1.1, 1.5]}, "highest_power_factor_over_relaxation_time_1e10_W_per_m_K2_s": {"300 K": 7.2, "600 K": 22, "900 K": 39}, "doping_at_that_power_factor_per_cm3": {"300 K": 8e+19, "600 K": 6e+20, "900 K": 7e+20}, "seebeck_coefficient_at_that_power_factor_microvolt_per_K": {"300 K": -117, "600 K": -98, "900 K": -139}, "with_a_coefficient_of_at_least_100_microvolt_per_K": {"highest_power_factor_over_relaxation_time_1e10_W_per_m_K2_s": {"600 K": 22}, "doping_at_that_power_factor_per_cm3": {"600 K": 6e+20}, "seebeck_coefficient_at_that_power_factor_microvolt_per_K": {"600 K": -100}}, "gap_of_these_bands_eV": 2.76}, "ground_state": {"method": "r²SCAN", "program": "dft", "energy_above_hull_meV_per_atom": 2, "magnetic_order": "none"}, "notes_on_the_results": {"notes": ["The bands are r²SCAN's, corrected by a fit to HSE06's own levels at 56 k-points. Near the edges the fit misses a point that is left out of it by about 4 meV, on average.", "The bands have a gap of 2.76 eV, against a gap of 1.91 eV in r²SCAN with spin–orbit coupling.", "Within 0.3 eV of their bottom, the conduction bands have minima at Γ (one valley), at the zone-boundary point k = (0.5, 0.5, 0) (2 valleys, 0.05 eV higher) and at the zone-boundary point k = (0, 0, 1) (one valley, 0.25 eV higher). Here k is in the reciprocal axes of the conventional cell. Valleys with a barrier of under 15 meV between them count as one.", "The highest power factor is sought among the dopings of 10¹⁷ to 10²¹ per cm³ that give the coefficient the carriers' own sign, and leave the Fermi level within 0.5 eV of the gap. At 600 K its coefficient is under 100 μV/K in size, so the carriers' own conduction of heat would leave a poor thermoelectric."]}, "run_times": {"this_property": ["r²SCAN+SOC single point with band energies, 5 runs (7 atoms, 75 k-points): from 11 s (bands at 39 k-points) to 26 s (bands at 170 k-points) on 16 vCPUs (AMD EPYC), summing to 97 s.", "r²SCAN+SOC single point with band energies, 3 runs (7 atoms, 75 k-points): from 9 s (bands at 5 k-points) to 13 s (bands at 4 k-points) on 4 vCPUs (AMD EPYC), summing to 34 s.", "Gaussian-process model of a hybrid's correction to the bands, 3 runs: 3 s each on 4 vCPUs (AMD EPYC), summing to 9 s.", "HSE06+SOC single point with band energies, 2 runs (7 atoms, 32 k-points, light settings): 61 s (bands at 20 k-points) and 84 s (bands at 28 k-points) on 16 vCPUs (AMD EPYC).", "BoltzTraP2, band interpolation and Boltzmann transport (7 atoms, 18 bands, 411 irreducible k-points): 20 s on 4 vCPUs (AMD EPYC).", "BoltzTraP2, band interpolation and search for valleys (7 atoms, 18 bands, 411 irreducible k-points): 16 s on 4 vCPUs (AMD EPYC).", "Together these used 70 vCPU-minutes."]}}